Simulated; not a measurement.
{"formula": "Sc2Co2In", "space_group": "Cmmm", "property": "Bader charges", "method": {"name": "r²SCAN, with Bader's analysis of the density", "program": "our DFT code", "known_error": "In our tests on over 100 crystals, our DFT code's and VASP's mean charges of an element differed by 0.01 e in the median, and by about 0.3 e at most, in perchlorates, where our DFT code's match a calculation with all the electrons."}, "notes": ["A Bader charge is not an oxidation state: in a salt it's usually smaller, and in an alloy it also counts how the atoms share the space.", "Our own script averages the atoms' charges, and gives any maximum of the density on a bond between two like atoms of a non-metal or metalloid to those atoms.", "Electrons between the atoms, as in an electride, count as an atom's unless the density has a maximum there.", "The remaining notes are on the crystal's structure and ground state.", "r²SCAN puts the magnetic metals Cr, Fe and Co too low in energy beside many of their compounds, so one that has been made can seem unstable, most of all where that element is among its competing phases.", "r²SCAN can give a metal moments that are too large, or that the real one lacks, and can choose the wrong order."], "values": {"mean_charges_e": {"Sc": 1.49, "Co": -1.04, "In": -0.9}, "mean_basin_volumes_Å3": {"Sc": 11.5, "Co": 18.1, "In": 29.0}}, "structure": {"cell": {"a": 3.659, "b": 14.052, "c": 3.428}, "sites": [["Sc", "4i", 0, 0.1373, 0], ["Co", "4j", 0, 0.3007, 0.5], ["In", "2c", 0.5, 0, 0.5]], "relaxed_in": "r²SCAN", "starting_structure": "a calculated one from the Alexandria database"}, "ground_state": {"method": "r²SCAN", "program": "our DFT code", "energy_above_hull_meV_per_atom": 52, "magnetic_order": "ferromagnetic"}, "run_times": {"this_property": ["Our DFT code, r²SCAN single point with Bader charges (5 atoms, 1,024 k-points, spin-polarised): 90 s on 4 vCPUs (AMD EPYC)."]}}